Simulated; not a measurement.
{"formula": "Sn(SO3)2", "space_group": "P2_1/c", "property": "electronic permittivity and Born charges", "method": {"name": "HSE06 perturbation theory, with the ions held, on the structure from r²SCAN", "program": "dft", "known_error": "In our tests of HSE06 on 19 crystals without moments, the electronic permittivity was typically 2% from the measured one, and at worst 35% too low."}, "notes": ["The indices and the reflectance, at normal incidence, hold well below the gap and above the vibrations, and the polarisability is by Clausius and Mossotti's relation. A single permittivity is a mean over directions, and the single index and the reflectance follow from the mean electronic permittivity. The principal indices are listed lowest first, and the birefringence is their spread.", "Tensors have x along a and y in the plane of a and b, and a Born tensor is that of the atom at its site's listed position, with a row for each direction of the field. An element's sites are numbered in the structure's order.", "The structure's stability wasn't tested in HSE06.", "The values leave out spin–orbit coupling.", "The remaining notes are on the crystal's structure and ground state.", "The gap in r²SCAN is typically 20 to 30% too narrow, by our tests."], "values": {"electronic_permittivity": 2.93, "refractive_index": 1.71, "principal_refractive_indices": [1.64, 1.738, 1.752], "birefringence": 0.112, "reflectance_below_the_gap": 0.069, "electronic_polarisability_Å3_per_formula_unit": 12.0, "electronic_permittivity_tensor": [[3.04, 0, 0.1], [0, 3.02, 0], [0.1, 0, 2.72]], "born_charges_e": [{"site": "Sn", "mean": 4.71, "tensor": [[5.04, -0.22, -0.3], [0.52, 4.85, 0.2], [0.62, 0.07, 4.23]]}, {"site": "S", "mean": 2.76, "tensor": [[2.86, 0.34, 0.98], [0.19, 3.34, -0.57], [0.17, -1.09, 2.09]]}, {"site": "O1", "mean": -1.71, "tensor": [[-2.48, -0.76, 0.69], [-1.14, -1.42, 0.56], [0.51, 0.36, -1.24]]}, {"site": "O2", "mean": -1.75, "tensor": [[-0.95, -0.34, -0.05], [-0.7, -3.26, -0.27], [-0.32, -1.25, -1.03]]}, {"site": "O3", "mean": -1.66, "tensor": [[-1.95, -0.39, -1.47], [-0.5, -1.09, -0.65], [-0.68, -0.24, -1.93]]}]}, "structure": {"cell": {"a": 4.734, "b": 8.421, "c": 7.083, "beta": 114}, "sites": [["Sn", "2a", 0, 0, 0], ["S", "4e", 0.3432, 0.1589, 0.7092], ["O", "4e", 0.0859, 0.0769, 0.7522], ["O", "4e", 0.2746, 0.1619, 0.2107], ["O", "4e", 0.3693, 0.6511, 0.581]], "relaxed_in": "r²SCAN", "starting_structure": "a guess, made by putting other elements into another crystal's structure, and relaxing or resizing it with learned potentials"}, "ground_state": {"method": "r²SCAN", "program": "dft", "energy_above_hull_meV_per_atom": 53, "magnetic_order": "none"}, "run_times": {"this_property": ["HSE06 single point (18 atoms, 12 k-points): 9 s on 16 vCPUs (AMD EPYC).", "HSE06 DFPT permittivity and Born charges with their ground state (18 atoms, 12 k-points, further k-points of its own for the field's response): 41 s on 16 vCPUs (AMD EPYC).", "Together these used 13 vCPU-minutes."]}}